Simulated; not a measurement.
{"material": "amorphous SiO₂/largely crystalline HfO₂ with an oxide layer of 50% Lu and 50% Nb", "family": "dipole layers between amorphous silica and largely crystalline hafnia", "design": {"dopant": "Nb", "codopant": "Lu", "share": 50}, "added_cations_1e14_per_cm2": {"Lu": 3.63, "Nb": 3.63}, "method": "Learned potentials made this structure. NEP89 quenched the two films, and PET-MAD relaxed them, and then, with every mass set to 25 u, melted the middle of the stack at 5000 K, held it at 3200 K for 4.5 ps, cooled it to 1400 K in 9 ps and then to 100 K, and relaxed it. r²SCAN at 500 eV (PAW, Γ point, dipole correction) then relaxed it for up to 12 steps, towards 0.12 eV/Å. Atoms tagged 0 stayed where the potentials put them, and those tagged 2 moved as one body. The undoped stacks' and crystalline oxides' values were calculated beforehand in the DFT code, with the same PAW files. A threshold shift is the vacuum step of a blank, which is the same stack with a layer of HfO₂, less this stack's.", "check_against_measurements": "This method missed its check: for six elements, differences between mean shifts were 0.32 V off, where 0.25 was allowed and predicting no change gives 0.44. That supports a large change's direction, and not its size. The other quantities are unchecked. No measured shift was compared for Lu. No measured shift was compared for Nb.", "limits": "There is no silicon channel, gate metal or fixed charge, and the layer was put at the interface by hand. The potentials have no explicit long-range electrostatics. PET-MAD's energies favour large dipoles more than r²SCAN's do, so it probably exaggerates differences between layers. The slab's free faces can set its gap. The melt's height is fixed by an assumed volume for each oxide, which the added thickness mostly repeats.", "note": "This is one small glass. Its step scatters from glass to glass by 0.6 to 1.2 V, depending on the layer, so only the mean of many is a prediction. A state's shares are as the DFT code divides it among the atoms, and another division would give other shares.", "zero_of_the_shifts": "The blank only adds HfO₂ to HfO₂, which should shift nothing, yet its vacuum step lies 0.26 ± 0.05 V from that of the stack with no layer, for an unknown cause. So the zero of these shifts is unsure by about that much, and those from the blank were mostly more negative than the measured ones.", "threshold_shift_of_all_cells_V": {"mean": 0.104, "standard_error": 0.074, "cells": 128, "mean_from_the_stack_with_no_layer": 0.369}, "r2SCAN": {"vacuum_step_hafnia_less_silica_eV": -0.195, "slab_gap_eV": 3.479, "highest_filled_state_shares": {"Si": 0.01, "O": 0.89, "Hf": 0.02, "Nb": 0.0, "Lu": 0.07}, "lowest_empty_state_shares": {"Si": 0.0, "O": 0.32, "Hf": 0.06, "Nb": 0.61, "Lu": 0.01}, "threshold_shift_V": -1.278, "largest_force_left_eV_per_angstrom": 0.081, "dopants": {"Lu": {"effective_coordination_number": 5.22, "oxygen_bond_angstrom": 2.2, "share_of_its_oxygens_on_Si": 0.29, "share_of_its_oxygens_on_Hf": 0.62}, "Nb": {"effective_coordination_number": 4.46, "oxygen_bond_angstrom": 1.905, "share_of_its_oxygens_on_Si": 0.17, "share_of_its_oxygens_on_Hf": 0.61}}, "Si_O_Si_bridges": 42, "oxygens_on_one_Si": 11, "O_O_bonds": 0}, "structure_from_the_learned_potentials": {"cell_angstrom": [10.5, 10.5, 29.0], "elements": "Si Si O O O O O Si O O Si O O O Si O O O Si O O Si Si O O O O Si O O O O Si O Si O Si O Si O O O O O Si O Si Si Si O O Si Si O O O O O O Si O O O O O Si O Si Si O Si O O O O Hf O Hf Hf Hf O O O O O O Hf Hf Hf O O O Hf Hf Hf O O O O O Hf O O O O Hf Hf O O Hf O Hf O O O Hf Hf O O O Hf Hf O O Hf O Hf Hf O Hf O Hf O O O O O O O O O O O O Nb Lu O O Nb Nb O O O O O O O O O O Lu Lu O O O Lu O Nb", "tags": "000111010100000011001001000110110001111011011111100000000101101100010110222122122112112112122112112122221111222212121212121111222122111111112222111111111111111111111111", "positions_angstrom": [[7.484, 8.54, 6.018], [7.099, 0.85, 6.007], [1.597, 6.34, 5.676], [10.302, 5.788, 12.404], [5.501, 4.238, 12.02], [7.979, 10.494, 11.364], [4.735, 9.194, 8.685], [3.707, 10.441, 10.91], [6.748, 2.186, 5.14], [10.445, 0.743, 10.935], [2.865, 2.581, 6.143], [6.34, 3.605, 7.251], [8.898, 7.745, 6.065], [1.711, 3.65, 5.707], [1.023, 4.974, 6.318], [5.766, 0.5, 6.907], [5.038, 8.163, 15.019], [7.995, 4.611, 11.82], [5.43, 6.338, 5.782], [4.28, 2.982, 5.503], [6.805, 2.292, 10.995], [6.027, 9.98, 8.157], [9.657, 0.68, 7.837], [10.062, 3.33, 11.219], [5.428, 6.012, 7.397], [2.886, 7.628, 7.633], [1.308, 4.886, 7.92], [4.058, 4.663, 11.444], [1.339, 6.395, 10.253], [9.919, 5.189, 6.126], [6.673, 0.418, 9.25], [3.942, 6.234, 11.156], [6.574, 5.019, 8.034], [10.076, 2.051, 8.631], [5.82, 3.424, 5.71], [1.649, 2.615, 10.008], [6.624, 0.684, 10.831], [4.287, 1.331, 14.283], [3.811, 8.942, 15.626], [6.456, 7.503, 5.352], [6.617, 3.998, 17.991], [0.241, 7.308, 14.959], [7.07, 8.876, 7.566], [2.818, 9.621, 14.543], [6.751, 3.913, 11.067], [6.616, 4.654, 9.604], [9.481, 4.332, 12.374], [2.89, 0.574, 13.813], [9.358, 10.066, 10.61], [3.097, 2.569, 7.743], [2.08, 8.963, 5.547], [1.762, 10.338, 6.377], [2.645, 7.499, 6.028], [8.332, 1.097, 7.027], [2.472, 10.2, 7.821], [7.482, 9.965, 5.207], [10.321, 6.966, 8.076], [2.883, 9.153, 10.172], [4.007, 6.961, 5.339], [0.959, 6.154, 8.814], [3.77, 1.15, 9.823], [2.395, 1.121, 5.622], [9.374, 10.032, 8.963], [3.869, 3.802, 10.042], [0.201, 0.15, 6.707], [9.241, 6.435, 6.955], [7.943, 5.784, 7.647], [0.136, 2.183, 10.213], [3.154, 8.936, 8.555], [9.653, 8.591, 11.185], [3.111, 2.546, 9.369], [5.884, 4.93, 5.054], [5.626, 4.205, 21.929], [5.628, 7.706, 21.923], [8.154, 0.712, 22.123], [0.522, 7.726, 19.791], [8.151, 7.71, 22.12], [4.37, 0.706, 23.507], [5.604, 0.822, 19.787], [9.619, 4.208, 23.518], [2.9, 7.702, 22.114], [4.128, 10.169, 16.737], [1.158, 5.894, 20.364], [0.379, 0.718, 21.925], [4.225, 2.197, 19.593], [1.714, 9.425, 20.251], [4.371, 4.204, 23.512], [8.157, 2.464, 18.546], [2.76, 9.435, 18.309], [5.66, 2.458, 23.886], [1.795, 1.672, 14.183], [0.375, 4.206, 21.935], [9.62, 7.709, 23.507], [7.63, 5.973, 18.303], [0.205, 4.098, 19.787], [3.22, 2.452, 23.941], [3.888, 5.246, 15.966], [6.84, 2.471, 20.261], [0.411, 9.46, 23.869], [6.867, 9.501, 20.222], [1.788, 9.456, 22.402], [0.377, 7.704, 21.925], [2.904, 0.709, 22.116], [3.221, 9.454, 23.927], [8.842, 4.508, 19.063], [0.224, 0.663, 19.779], [2.592, 2.62, 18.349], [3.73, 2.561, 16.712], [8.47, 5.964, 23.94], [9.623, 0.71, 23.51], [5.63, 0.716, 21.927], [1.784, 2.456, 22.415], [0.74, 8.798, 17.944], [5.659, 9.457, 23.874], [1.544, 2.481, 20.294], [7.036, 5.958, 22.412], [5.438, 1.244, 16.033], [8.151, 4.209, 22.132], [6.688, 6.067, 20.207], [3.221, 5.959, 23.938], [5.394, 7.807, 19.69], [7.038, 9.46, 22.41], [9.571, 2.345, 20.029], [0.814, 3.536, 17.966], [8.353, 9.221, 18.727], [6.455, 1.198, 17.983], [4.368, 7.703, 23.502], [1.783, 5.953, 22.414], [8.472, 9.459, 23.938], [3.094, 6.11, 17.727], [0.41, 5.96, 23.886], [7.036, 2.46, 22.417], [1.776, 0.723, 18.344], [9.086, 0.57, 18.41], [9.701, 9.371, 20.198], [4.443, 9.697, 19.454], [9.199, 7.234, 18.912], [3.367, 7.513, 19.189], [6.733, 7.988, 18.191], [9.338, 5.677, 16.62], [8.472, 2.458, 23.946], [5.659, 5.957, 23.879], [0.412, 2.456, 23.889], [2.9, 4.205, 22.129], [5.655, 4.726, 16.397], [5.242, 4.173, 19.761], [2.948, 8.018, 16.672], [2.861, 0.27, 12.209], [9.992, 4.075, 15.802], [10.386, 7.434, 16.706], [1.264, 4.204, 15.437], [8.99, 2.802, 16.671], [6.723, 10.478, 15.442], [9.432, 3.9, 13.937], [5.194, 5.98, 18.228], [8.831, 8.562, 16.727], [2.956, 4.43, 12.66], [6.881, 6.065, 16.155], [5.985, 3.218, 15.398], [5.296, 10.406, 11.376], [3.031, 3.292, 14.681], [2.186, 6.468, 12.173], [8.46, 8.204, 13.765], [1.094, 6.357, 17.834], [1.196, 8.207, 12.829], [7.078, 8.468, 15.355], [3.229, 4.501, 18.922], [9.96, 7.678, 12.865]]}, "structure_after_r2SCAN": {"cell_angstrom": [10.5, 10.5, 29.0], "elements": "Si Si O O O O O Si O O Si O O O Si O O O Si O O Si Si O O O O Si O O O O Si O Si O Si O Si O O O O O Si O Si Si Si O O Si Si O O O O O O Si O O O O O Si O Si Si O Si O O O O Hf O Hf Hf Hf O O O O O O Hf Hf Hf O O O Hf Hf Hf O O O O O Hf O O O O Hf Hf O O Hf O Hf O O O Hf Hf O O O Hf Hf O O Hf O Hf Hf O Hf O Hf O O O O O O O O O O O O Nb Lu O O Nb Nb O O O O O O O O O O Lu Lu O O O Lu O Nb", "tags": "000111010100000011001001000110110001111011011111100000000101101100010110222122122112112112122112112122221111222212121212121111222122111111112222111111111111111111111111", "positions_angstrom": [[7.484, 8.54, 6.018], [7.099, 0.85, 6.007], [1.597, 6.34, 5.676], [10.255, 5.715, 12.252], [5.429, 4.284, 11.956], [7.95, 10.509, 11.357], [4.735, 9.194, 8.685], [3.688, 10.467, 10.851], [6.748, 2.186, 5.14], [10.411, 0.652, 10.89], [2.865, 2.581, 6.143], [6.34, 3.605, 7.251], [8.898, 7.745, 6.065], [1.711, 3.65, 5.707], [1.023, 4.974, 6.318], [5.766, 0.5, 6.907], [4.778, 8.111, 14.563], [7.965, 4.528, 11.807], [5.43, 6.338, 5.782], [4.28, 2.982, 5.503], [6.695, 2.277, 10.997], [6.027, 9.98, 8.157], [9.657, 0.68, 7.837], [10.047, 3.268, 11.144], [5.428, 6.012, 7.397], [2.886, 7.628, 7.633], [1.308, 4.886, 7.92], [4.018, 4.743, 11.324], [1.393, 6.411, 10.245], [9.919, 5.189, 6.126], [6.651, 0.402, 9.267], [3.958, 6.323, 11.087], [6.574, 5.019, 8.034], [10.076, 2.051, 8.631], [5.82, 3.424, 5.71], [1.676, 2.492, 10.022], [6.574, 0.668, 10.85], [4.09, 1.306, 14.033], [3.611, 8.909, 15.267], [6.456, 7.503, 5.352], [6.452, 3.955, 17.649], [0.139, 7.26, 14.628], [7.07, 8.876, 7.566], [2.565, 9.625, 14.261], [6.699, 3.894, 11.057], [6.602, 4.643, 9.593], [9.476, 4.251, 12.308], [2.658, 0.611, 13.611], [9.282, 10.017, 10.553], [3.097, 2.569, 7.743], [2.08, 8.963, 5.547], [1.762, 10.338, 6.377], [2.645, 7.499, 6.028], [8.332, 1.097, 7.027], [2.472, 10.2, 7.821], [7.482, 9.965, 5.207], [10.321, 6.966, 8.076], [2.879, 9.152, 10.155], [4.007, 6.961, 5.339], [0.943, 6.138, 8.834], [3.864, 1.167, 9.759], [2.395, 1.121, 5.622], [9.32, 10.021, 8.91], [3.825, 3.863, 9.945], [0.201, 0.15, 6.707], [9.241, 6.435, 6.955], [7.943, 5.784, 7.647], [0.148, 2.101, 10.205], [3.154, 8.936, 8.555], [9.456, 8.484, 10.978], [3.122, 2.537, 9.355], [5.884, 4.93, 5.054], [5.408, 4.162, 21.54], [5.41, 7.662, 21.533], [7.935, 0.668, 21.734], [0.323, 7.679, 19.415], [7.932, 7.666, 21.731], [4.151, 0.662, 23.117], [5.404, 0.765, 19.424], [9.401, 4.164, 23.129], [2.681, 7.659, 21.724], [3.982, 10.106, 16.378], [0.965, 5.846, 19.992], [0.161, 0.675, 21.536], [4.018, 2.129, 19.205], [1.517, 9.379, 19.86], [4.153, 4.16, 23.123], [7.975, 2.417, 18.197], [2.574, 9.386, 17.935], [5.441, 2.414, 23.497], [1.592, 1.718, 14.023], [0.157, 4.162, 21.546], [9.401, 7.665, 23.118], [7.472, 5.922, 17.944], [0.033, 4.062, 19.426], [3.002, 2.408, 23.552], [3.78, 5.241, 15.548], [6.617, 2.428, 19.889], [0.193, 9.416, 23.48], [6.661, 9.444, 19.834], [1.57, 9.412, 22.013], [0.159, 7.661, 21.535], [2.685, 0.665, 21.727], [3.002, 9.41, 23.538], [8.686, 4.486, 18.724], [0.028, 0.61, 19.392], [2.422, 2.551, 17.973], [3.66, 2.574, 16.422], [8.252, 5.92, 23.551], [9.405, 0.666, 23.12], [5.412, 0.672, 21.538], [1.565, 2.412, 22.026], [0.555, 8.758, 17.57], [5.441, 9.413, 23.485], [1.354, 2.448, 19.888], [6.817, 5.914, 22.022], [5.33, 1.19, 15.693], [7.933, 4.165, 21.743], [6.476, 6.03, 19.807], [3.003, 5.915, 23.548], [5.196, 7.754, 19.287], [6.82, 9.416, 22.021], [9.39, 2.304, 19.664], [0.57, 3.443, 17.535], [8.144, 9.201, 18.353], [6.284, 1.119, 17.63], [4.15, 7.659, 23.112], [1.565, 5.909, 22.025], [8.254, 9.415, 23.549], [2.894, 6.046, 17.312], [0.192, 5.917, 23.497], [6.817, 2.416, 22.028], [1.594, 0.673, 17.954], [8.909, 0.524, 18.036], [9.501, 9.332, 19.809], [4.244, 9.65, 19.073], [8.996, 7.213, 18.532], [3.187, 7.452, 18.782], [6.522, 7.945, 17.77], [9.204, 5.619, 16.304], [8.253, 2.414, 23.556], [5.441, 5.913, 23.489], [0.193, 2.412, 23.5], [2.682, 4.161, 21.74], [5.517, 4.673, 16.036], [5.02, 4.117, 19.377], [2.751, 7.961, 16.291], [2.693, 0.386, 12.005], [10.007, 3.998, 15.716], [10.195, 7.408, 16.362], [1.267, 4.33, 15.244], [8.782, 2.757, 16.373], [6.545, 10.389, 15.055], [9.49, 3.772, 13.835], [4.974, 5.897, 17.817], [8.655, 8.528, 16.358], [2.872, 4.488, 12.48], [6.744, 6.023, 15.805], [5.839, 3.169, 15.033], [5.244, 10.379, 11.394], [2.931, 3.328, 14.413], [2.24, 6.616, 12.203], [8.264, 8.042, 13.497], [0.894, 6.334, 17.524], [0.994, 8.287, 12.542], [6.849, 8.348, 15.038], [2.974, 4.451, 18.535], [9.822, 7.578, 12.657]]}, "run_times": ["melt and quench of 2 cells with the learned potential PET-MAD, 64 runs (168 atoms): 2,389 to 7,216 s each on 4 vCPUs (AMD EPYC, Intel Xeon).", "r²SCAN relaxation, 128 runs (168 atoms): 129 to 948 s each on 16 vCPUs (AMD EPYC, Intel Xeon).", "HSE06 single point, 4 runs (168 atoms): 418 to 875 s each on 16 vCPUs (AMD EPYC, Intel Xeon)."]}